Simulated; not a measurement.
{"formula": "Mg3Co3(AsO4)4", "space_group": "P2_1/c", "property": "electric field gradients and quadrupole couplings", "method": {"name": "r²SCAN+U (U = 2.3 eV on Co)", "program": "dft", "known_error": "In our tests on 74 crystals, none a known magnet or with a U, 83 quadrupole couplings lay typically 10% from the measured ones, but small ones can be far off, and in four salts with nearly degenerate d orbitals Fe's Mössbauer splittings were mostly 1.6 to 3 times too large."}, "notes": ["The gradients are for atoms at rest. Vzz is the tensor's principal value of largest size. A coupling is the size of eQVzz/h, for the isotope's tabulated quadrupole moment Q (Stone, IAEA, INDC(NDS)-0833, 2021). A site's number counts its element's sites in the structure's order.", "The gradients are those of the magnetic state, whose order, uneven filling of the orbitals or slight distortion can give a site a gradient or an asymmetry that the structure's symmetry forbids. Where it makes a site's atoms differ, the largest is given. An NQR line leaves out the hyperfine field of that order, which would split it.", "The remaining notes are on the crystal's structure and ground state.", "In our tests on oxides, the gap in r²SCAN with a U missed measured ones by 0.5 eV on average, and was about as often too wide as too narrow.", "r²SCAN+U can choose the wrong magnetic order, or give one to a crystal that really has none."], "caution": "Some of these results are doubtful; see the notes after them.", "structure": {"cell": {"a": 8.397, "b": 5.074, "c": 15.932, "beta": 111.61}, "sites": [["Mg", "2a", 0, 0, 0], ["Mg", "4e", 0.3244, 0.0489, 0.2912], ["Co", "2d", 0.5, 0, 0.5], ["Co", "4e", 0.195, 0.5008, 0.3706], ["As", "4e", 0.038, 0.0128, 0.646], ["As", "4e", 0.4127, 0.5041, 0.6025], ["O", "4e", 0.0198, 0.6827, 0.6273], ["O", "4e", 0.0935, 0.1776, 0.5722], ["O", "4e", 0.1573, 0.6041, 0.8499], ["O", "4e", 0.1873, 0.0991, 0.7488], ["O", "4e", 0.2448, 0.5741, 0.5088], ["O", "4e", 0.3977, 0.5985, 0.6985], ["O", "4e", 0.4259, 0.205, 0.9081], ["O", "4e", 0.5021, 0.6986, 0.8931]], "relaxed_in": "r²SCAN+U (U = 2.3 eV on Co)", "starting_structure": "a calculated one from the Materials Project"}, "values": {"sites": {"Mg1": {"Vzz_1e21_V_per_m2": 1.94, "asymmetry": 0.79, "isotope": "25Mg", "quadrupole_coupling_size_MHz": 9.32, "highest_NQR_line_MHz": 2.55}, "Mg2": {"Vzz_1e21_V_per_m2": -2.18, "asymmetry": 0.89, "isotope": "25Mg", "quadrupole_coupling_size_MHz": 10.5, "highest_NQR_line_MHz": 2.82}, "Co1": {"Vzz_1e21_V_per_m2": 8.27, "asymmetry": 0.87, "isotope": "59Co", "quadrupole_coupling_size_MHz": 83.9, "highest_NQR_line_MHz": 16.5}, "Co2": {"Vzz_1e21_V_per_m2": -7.85, "asymmetry": 0.22, "isotope": "59Co", "quadrupole_coupling_size_MHz": 79.7, "highest_NQR_line_MHz": 17.0}, "As1": {"Vzz_1e21_V_per_m2": -7.86, "asymmetry": 0.85, "Vzz_axis": "at 13° to its shortest bond (to O)", "isotope": "75As", "quadrupole_coupling_size_MHz": 59.1, "highest_NQR_line_MHz": 32.9}, "As2": {"Vzz_1e21_V_per_m2": 9.58, "asymmetry": 0.65, "Vzz_axis": "towards a neighbouring O", "isotope": "75As", "quadrupole_coupling_size_MHz": 72.0, "highest_NQR_line_MHz": 38.5}, "O1": {"Vzz_1e21_V_per_m2": 13.1, "asymmetry": 0.17, "isotope": "17O", "quadrupole_coupling_size_MHz": 8.13, "highest_NQR_line_MHz": 2.42}, "O2": {"Vzz_1e21_V_per_m2": 14.1, "asymmetry": 0.24, "isotope": "17O", "quadrupole_coupling_size_MHz": 8.74, "highest_NQR_line_MHz": 2.59}, "O3": {"Vzz_1e21_V_per_m2": 11.2, "asymmetry": 0.53, "isotope": "17O", "quadrupole_coupling_size_MHz": 6.93, "highest_NQR_line_MHz": 1.98}, "O4": {"Vzz_1e21_V_per_m2": 12.0, "asymmetry": 0.33, "isotope": "17O", "quadrupole_coupling_size_MHz": 7.46, "highest_NQR_line_MHz": 2.19}, "O5": {"Vzz_1e21_V_per_m2": 14.0, "asymmetry": 0.18, "isotope": "17O", "quadrupole_coupling_size_MHz": 8.66, "highest_NQR_line_MHz": 2.58}, "O6": {"Vzz_1e21_V_per_m2": 13.9, "asymmetry": 0.22, "isotope": "17O", "quadrupole_coupling_size_MHz": 8.6, "highest_NQR_line_MHz": 2.55}, "O7": {"Vzz_1e21_V_per_m2": 10.0, "asymmetry": 0.45, "isotope": "17O", "quadrupole_coupling_size_MHz": 6.21, "highest_NQR_line_MHz": 1.79}, "O8": {"Vzz_1e21_V_per_m2": 12.4, "asymmetry": 0.36, "isotope": "17O", "quadrupole_coupling_size_MHz": 7.67, "highest_NQR_line_MHz": 2.24}}}, "ground_state": {"method": "r²SCAN+U", "program": "dft", "energy_above_hull_meV_per_atom": 38, "magnetic_order": "antiferromagnetic"}, "notes_on_the_results": {"notes": ["By Löwdin's projections, As1's p orbital along the axis of Vzz holds 0.66 electrons, and the two across it 0.67 each on average; As2's p orbital along the axis of Vzz holds 0.67 electrons, and the two across it 0.66 each on average. These counts move charge from anions to cations, so they compare only between sites with like neighbours, and to about 0.03 electron. In our tests an imbalance of under 0.2 electron followed the gradient poorly.", "Where the asymmetry is near 1, Vzz's sign and axis say little.", "The remaining notes are on the crystal's structure and ground state.", "The electrons with a U may settle in several states, and the search for others didn't end, so a lower one may have been missed."]}, "run_times": {"this_property": ["r²SCAN+U single point with electric field gradients (104 atoms, 36 k-points, spin-polarised): 54 min on 16 vCPUs (Intel Xeon).", "r²SCAN+U single point (104 atoms, 36 k-points, spin-polarised): 14 min on 32 vCPUs (Intel Xeon).", "Together these used 22 vCPU-hours."]}}